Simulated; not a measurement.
{"formula": "ZnO", "space_group": "F-43m", "property": "point defect", "of": {"defect": "O vacancy"}, "method": {"name": "HSE06 supercell at one k-point, with the atoms held where r²SCAN left them after a search in PBEsol, and corrected for its size", "program": "VASP 6.6.1, with our DFT code for the band gap and the permittivities, and pydefect 0.10.1 for the correction", "known_error": "Seven anion vacancies' levels were 0.5 eV from measured ones on average."}, "notes": ["Charges from +2 to 0 were calculated, in a supercell of 54 atoms whose images lie 9.7 Å apart. There, at one mean-value k-point, away from Γ, VASP relaxed seven defect structures with PBEsol, and then, with r²SCAN, the best at each charge that the defect held. A relaxation stops, often at its first step in the second functional, once it is predicted to gain under 4 meV more in the first or 8 meV in the second, and that gain is counted. One that runs out of steps may have up to 50 meV left. The size correction (after Kumagai and Oba) uses a static permittivity of 9.3.", "The remaining notes are on the crystal's structure and ground state.", "A real form can lie above another if it is made at high pressure or temperature. DFT can also misrank two forms, as r²SCAN puts rutile above anatase, and hcp Co above bcc.", "The gap of an oxide of Zn, Cd, In or tetravalent Sn in r²SCAN is often half the real one."], "caution": "Some of these results are doubtful; see the notes after them.", "structure": {"cell": {"a": 4.553}, "sites": [["Zn", "4a", 0, 0, 0], ["O", "4c", 0.25, 0.25, 0.25]], "relaxed_in": "r²SCAN", "starting_structure": "a calculated one from the Materials Project"}, "values": {"host_band_gap_eV": 2.4, "stable_charges": [2, 0], "further_charges_may_be_stable": true, "transition_levels": [{"charges": "+2/0", "above_valence_band_eV": 1.5, "below_conduction_band_eV": 0.91}]}, "ground_state": {"method": "r²SCAN", "program": "our DFT code", "energy_above_hull_meV_per_atom": 9, "magnetic_order": "none"}, "notes_on_the_results": {"notes": ["VASP then ran HSE06 on three of the defect's structures and on the perfect cell, with the atoms held. Those are the states that were stable in r²SCAN or might become so, and the hybrid hasn't tested any other charge. The valence-band top is the perfect cell's highest level, moved by r²SCAN's step from its k-point to the true top, and the gap of 2.4 eV is HSE06's by our DFT code.", "As the Fermi level rises through the gap, the defect's charge goes from +2 to 0. (+2/0) lies 1.50 eV above the valence-band top and 0.91 eV below the conduction-band bottom. It takes more than one electron at once (negative U), and there the charge +1 lies 0.18 eV higher. No negative state was found to be stable in the gap.", "Counting from the valence-band top, the study from r²SCAN's energies, in the same gap, has (+2/0) at 1.48 eV.", "At a charge of +2, its 4 nearest Zn (at first 1.97 Å away) move about 0.4 Å outwards. At a charge of 0, its 4 nearest Zn (at first 1.97 Å away) move about 0.2 Å inwards.", "No run was made at a negative charge, since the search stops where PBEsol shows no level of the defect's own for more electrons, so such a state isn't ruled out. Not every starting structure settled in the search for a distortion that traps an electron at a charge of +2, so a lower state at a charge of +1 may have been missed.", "HSE06 often makes so wide a gap too narrow, by a few tenths of an eV or, in the widest, by over 2 eV, so levels may lie further from one edge or both than is given, and one just inside the true gap may be missed.", "The remaining notes are on the crystal's structure and ground state.", "The crystal lies 9 meV per atom above another structure of this formula, a measured one (COD 2300450) in space group P6_3mc."]}, "run_times": {"this_property": ["Our DFT code, r²SCAN single point (2 atoms, 7×7×7 k-mesh): 4 s on 4 vCPUs (AMD EPYC).", "Our DFT code, HSE06 single point (2 atoms, 9×9×9 k-mesh): 6 s on 16 vCPUs (AMD EPYC).", "Our DFT code, r²SCAN single point with band energies (2 atoms, 9×9×9 k-mesh, bands at 4 k-points): 6 s on 4 vCPUs (Intel Xeon).", "Our DFT code, r²SCAN DFPT Γ-point phonons, permittivity and Born charges with their ground state (2 atoms, 10×10×10 k-mesh, further k-points of its own for the field's response): 13 s on 4 vCPUs (AMD EPYC).", "pydefect, finite-size charge corrections, 8 runs: 2 to 3 s each on 4 vCPUs, summing to 17 s.", "Its runs, timed or not, include those on the perfect crystal, and the semilocal search for the defect's structures."]}}